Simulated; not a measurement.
{"material": "CuSe₂ on AlN(000-1)", "family": "contacts to nitride semiconductors", "design": {"semiconductor": "AlN", "face": "(000-1)", "contact": "CuSe2"}, "name": "CuSe₂ on AlN(000-1)", "semiconductor": "AlN", "semiconductor_face": "(000-1)", "contact": "CuSe2", "contact_structure": "relaxed from COD 4105298", "contact_space_group": "Pnnm", "spin": "none, so any magnetic order is left out", "terminating_element": null, "segregated_element": null, "method": "Periodic cells of alternating semiconductor and contact, each with two interfaces and its own orientation of the contact, which takes the strain. The learned potential PET-MAD chose each cell's endings and arrangement. Our DFT code then relaxed all but the semiconductor's middle in r²SCAN (PAW, 480 eV). A barrier joins r²SCAN's Fermi level to the bulk's HSE06 band edges through the electrostatic potential in that middle, with spin–orbit coupling in the valence edge. It is the named face's, and the interface energy is the mean of that face's and the opposite one's. The interface energy is against the bulk semiconductor and the strained contact, whose strain energy is the learned potential's, at the chemical potentials given, which are in the middle of any range that is left free, and against the pure element for any added atoms. That with no reservoir has each cell at the potentials that favour it least, of those that the two crystals allow. A relaxation has settled once its forces are under 0.12 eV/Å and the next step promises under 0.03 eV, or once they are under 0.35 eV/Å and two steps have gained under 0.03 eV.", "check_against_measurements": {"summary": "This method failed its comparison with measurements on such contacts. Against published electron barriers of 13 contacts on GaN and AlN, it was 1.16 eV off (root mean square), though studies of n-type and p-type layers differ by more than that among themselves. Within one study, the difference between two contacts was 1.00 eV off, which is worse than the 0.42 eV of predicting none. AlGaN₂, BN, most compounds and interface energies are unchecked. That comparison came before the search was made to favour stoichiometric faces, and a rerun of most of its cases was still worse than predicting none. The calculated gaps of GaN and AlN are 3.15 and 5.61 eV, against a measured 3.43 (Liu et al., MRS Proceedings) and 6.02 (Physical Review B 82, 075208, 2010). So these values are this method's, and aren't known to be a real contact's.", "properties": {}}, "notes": ["with one cell, the barrier is that of the arrangement found, and another search could give a different one", "on this polar face the barrier is rough, as the potential's slope in the semiconductor's middle is followed in a straight line to the face", "every interface is clean and at 0 K; the search lets the outer 3 to 4 Å of each crystal mix, which for a reactive metal can take up most or all of the contact, as that may be only 11 Å thick", "the search is short and can miss the lowest arrangement, and the barriers have no image lowering or band bending", "the k-mesh is shifted to leave out the zone's centre, so states at a band's very edge aren't sampled; a negative barrier means that the Fermi level lies in the band, and its size is rough", "VASP supplied the band edges' small steps from the k-mesh to the true extrema, and the spin–orbit shift", "in choosing the cells, any more or less N than a stoichiometric face has was priced at whichever end of the semiconductor's range of chemical potentials favours it least", "the search could add or remove outer atoms, so the element that meets the contact needn't be the one that usually ends this face"], "electron_barrier_eV": 3.9, "hole_barrier_eV": 1.71, "hse06_band_gap_eV": 5.61, "interface_energy_J_per_m2": 1.49, "interface_energy_with_no_reservoir_J_per_m2": 1.73, "values_are": "means over the cells", "cells_without_a_result": 0, "barrier_standard_error_eV": 0.27, "barrier_standard_error_is": "from the 0.27 eV by which such a contact's cells usually scatter", "chemical_potentials_against_the_elements_eV": {"Al": -1.63, "N": -1.63, "Cu": -0.2, "Se": -0.1}, "cells": [{"contact_face": "(100)", "contact_strains_percent": [0.3, -4.9], "area_angstrom2": 66.8, "formula": "Al72Cu20N71Se36", "electron_barrier_eV": 3.9, "hole_barrier_eV": 1.71, "interface_energy_J_per_m2": 1.49, "rough_electron_barrier_at_the_opposite_face_eV": 2.7, "k_mesh": [4, 4, 1], "largest_force_eV_per_angstrom": 0.1, "relaxation_settled": true, "thickest_mixed_layer_angstrom": 0.0, "contact_atoms": 56, "contact_atoms_over_3.6_angstrom_from_the_semiconductors": 39, "structure_from_the_learned_potential": {"lattice_angstrom": [[6.212, 0.0, 0.0], [0.0, 10.759, 0.0], [2.707, 4.771, 38.988]], "species": ["Se", "Se", "Se", "Se", "Se", "Se", "Cu", "Cu", "Cu", "Cu", "Se", "Se", "Se", "Se", "Se", "Se", "Al", "Al", "Al", "Al", "Al", "Al", "Al", "Al", "N", "N", "N", "N", "N", "N", "N", "N", "Al", "Al", "Al", "Al", "Al", "Al", "Al", "Al", "N", "N", "N", "N", "N", "N", "N", "N", "Al", "Al", "Al", "Al", "Al", "Al", "Al", "Al", "N", "N", "N", "N", "N", "N", "N", "N", "Al", "Al", "Al", "Al", "Al", "Al", "Al", "Al", "N", "N", "N", "N", "N", "N", "N", "N", "Al", "Al", "Al", "Al", "Al", "Al", "Al", "Al", "N", "N", "N", "N", "N", "N", "N", "N", "Al", "Al", "Al", "Al", "Al", "Al", "Al", "Al", "N", "N", "N", "N", "N", "N", "N", "N", "Al", "Al", "Al", "Al", "Al", "Al", "Al", "Al", "N", "N", "N", "N", "N", "N", "N", "N", "Al", "Al", "Al", "Al", "Al", "Al", "Al", "Al", "N", "N", "N", "N", "N", "N", "N", "N", "Al", "Al", "Al", "Al", "Al", "Al", "Al", "Al", "N", "N", "N", "N", "N", "N", "N", "Se", "Cu", "Cu", "Cu", "Cu", "Se", "Se", "Se", "Se", "Se", "Cu", "Cu", "Cu", "Se", "Se", "Se", "Se", "Se", "Se", "Cu", "Cu", "Cu", "Se", "Se", "Se", "Se", "Se", "Se", "Cu", "Cu", "Cu", "Se", "Se", "Se", "Se", "Se", "Se", "Cu", "Cu", "Cu"], "cartesian_positions_angstrom": [[1.815, 4.092, -16.073], [1.762, 7.752, -16.061], [1.798, 0.628, -15.921], [5.088, 2.505, -15.441], [5.157, 5.963, -15.481], [5.106, 9.489, -15.346], [2.865, 5.974, -14.992], [2.835, 9.499, -14.845], [2.905, 2.456, -14.506], [1.767, 7.205, -12.746], [1.332, 3.336, -12.737], [3.008, 5.2, -12.64], [6.064, 0.351, -12.635], [2.278, 9.466, -12.506], [3.986, 1.661, -12.398], [5.654, 6.853, -12.29], [3.132, 10.745, -10.342], [1.528, 2.715, -10.312], [1.597, 8.106, -10.283], [6.142, 5.476, -10.267], [0.013, 0.011, -10.247], [4.746, 8.008, -10.226], [4.603, 2.652, -10.201], [3.069, 5.39, -10.143], [6.16, 3.622, -9.769], [1.588, 0.913, -9.738], [3.189, 8.946, -9.68], [0.049, 8.979, -9.68], [1.523, 6.301, -9.665], [3.069, 3.586, -9.673], [4.669, 0.863, -9.626], [4.594, 6.256, -9.555], [6.196, 3.597, -7.786], [1.568, 0.896, -7.786], [3.134, 8.965, -7.758], [0.023, 8.971, -7.75], [1.538, 6.288, -7.734], [3.085, 3.582, -7.739], [4.662, 0.881, -7.73], [4.641, 6.274, -7.678], [1.529, 2.686, -7.205], [4.653, 2.694, -7.199], [1.573, 8.076, -7.178], [0.02, 0.003, -7.184], [6.209, 5.371, -7.172], [3.103, 10.756, -7.179], [4.682, 8.08, -7.16], [3.079, 5.369, -7.159], [0.001, 5.374, -5.26], [1.561, 8.073, -5.264], [0.01, 0.001, -5.27], [1.544, 2.686, -5.278], [3.096, 5.375, -5.253], [4.667, 8.077, -5.255], [3.105, 10.759, -5.268], [4.658, 2.691, -5.273], [4.656, 6.274, -4.691], [6.22, 8.969, -4.684], [4.662, 0.897, -4.697], [6.208, 3.582, -4.688], [1.548, 6.278, -4.684], [3.11, 8.968, -4.683], [1.555, 0.899, -4.688], [3.1, 3.579, -4.693], [4.659, 6.276, -2.781], [6.212, 8.966, -2.781], [4.659, 0.897, -2.781], [6.212, 3.586, -2.781], [1.553, 6.276, -2.781], [3.106, 8.966, -2.781], [1.553, 0.897, -2.781], [3.106, 3.586, -2.781], [0.0, 5.38, -2.193], [1.553, 8.069, -2.193], [0.0, 0.0, -2.193], [1.553, 2.69, -2.193], [3.106, 5.38, -2.193], [4.659, 8.069, -2.193], [3.106, 10.759, -2.193], [4.659, 2.69, -2.193], [0.0, 5.38, -0.294], [1.553, 8.069, -0.294], [0.0, 0.0, -0.294], [1.553, 2.69, -0.294], [3.106, 5.38, -0.294], [4.659, 8.069, -0.294], [3.106, 10.759, -0.294], [4.659, 2.69, -0.294], [4.659, 6.276, 0.294], [6.212, 8.966, 0.294], [4.659, 0.897, 0.294], [6.212, 3.586, 0.294], [1.553, 6.276, 0.294], [3.106, 8.966, 0.294], [1.553, 0.897, 0.294], [3.106, 3.586, 0.294], [4.659, 6.276, 2.193], [6.212, 8.966, 2.193], [4.659, 0.897, 2.193], [6.212, 3.586, 2.193], [1.553, 6.276, 2.193], [3.106, 8.966, 2.193], [1.553, 0.897, 2.193], [3.106, 3.586, 2.193], [0.0, 5.38, 2.781], [1.553, 8.069, 2.781], [0.0, 0.0, 2.781], [1.553, 2.69, 2.781], [3.106, 5.38, 2.781], [4.659, 8.069, 2.781], [3.106, 10.759, 2.781], [4.659, 2.69, 2.781], [0.002, 5.385, 4.673], [1.556, 8.073, 4.689], [0.004, -0.007, 4.684], [1.553, 2.686, 4.687], [3.106, 5.379, 4.685], [4.665, 8.077, 4.68], [3.105, 10.753, 4.683], [4.652, 2.688, 4.682], [4.663, 6.291, 5.256], [6.214, 8.964, 5.306], [4.659, 0.88, 5.267], [6.206, 3.592, 5.241], [1.551, 6.286, 5.264], [3.113, 8.963, 5.301], [1.554, 0.882, 5.283], [3.102, 3.586, 5.26], [4.665, 6.283, 7.143], [6.2, 3.588, 7.133], [4.669, 0.884, 7.16], [1.555, 6.279, 7.16], [3.091, 3.58, 7.176], [1.54, 0.899, 7.193], [3.119, 8.963, 7.208], [0.01, 8.976, 7.218], [3.12, 5.402, 7.688], [4.659, 2.67, 7.686], [1.521, 2.693, 7.701], [6.203, 5.389, 7.73], [1.574, 8.07, 7.804], [3.117, 10.751, 7.815], [6.202, 0.0, 7.811], [4.666, 8.06, 7.843], [3.087, 5.321, 9.572], [4.631, 2.753, 9.573], [1.514, 2.743, 9.627], [0.036, 5.309, 9.634], [1.488, 7.956, 9.696], [3.074, 0.165, 9.696], [4.804, 8.009, 9.738], [0.043, 0.012, 9.743], [3.083, 3.575, 10.038], [1.56, 6.191, 10.171], [6.159, 3.576, 10.178], [1.535, 0.982, 10.22], [4.675, 6.203, 10.235], [4.678, 0.961, 10.259], [0.053, 8.974, 10.262], [3.153, 8.978, 11.082], [1.933, 5.481, 11.987], [5.322, 3.611, 12.022], [2.015, 1.66, 12.03], [0.613, 8.985, 12.129], [4.411, 5.803, 12.148], [4.442, 1.386, 12.172], [1.298, 3.579, 13.281], [0.975, 7.1, 13.461], [0.994, 0.071, 13.481], [5.003, 0.084, 14.506], [4.993, 7.084, 14.502], [5.231, 3.594, 14.537], [2.841, 3.591, 15.171], [2.671, 7.223, 15.183], [2.685, 10.693, 15.192], [5.861, 1.798, 16.034], [5.864, 5.38, 16.045], [5.748, 8.958, 15.948], [2.089, 1.819, 16.804], [2.096, 5.357, 16.81], [1.997, 8.954, 16.86], [4.382, 1.823, 17.853], [4.399, 5.353, 17.88], [4.363, 8.951, 17.835], [1.326, 3.597, 18.546], [1.309, 7.134, 18.513], [1.298, 10.762, 18.476], [5.128, 3.608, 19.506], [5.11, 7.148, 19.46], [5.11, 10.762, 19.42], [2.698, 3.607, 20.446], [2.695, 7.137, 20.399], [2.69, 10.751, 20.365], [5.823, 1.782, 20.99], [5.814, 5.404, 21.119], [5.811, 8.941, 20.976], [1.97, 1.792, 21.947], [1.979, 5.364, 22.092], [1.975, 8.972, 21.892]]}, "structure_relaxed_in_r2scan": {"lattice_angstrom": [[6.212, 0.0, 0.0], [0.0, 10.759, 0.0], [2.758, 4.832, 39.042]], "species": ["Se", "Se", "Se", "Se", "Se", "Se", "Cu", "Cu", "Cu", "Cu", "Se", "Se", "Se", "Se", "Se", "Se", "Al", "Al", "Al", "Al", "Al", "Al", "Al", "Al", "N", "N", "N", "N", "N", "N", "N", "N", "Al", "Al", "Al", "Al", "Al", "Al", "Al", "Al", "N", "N", "N", "N", "N", "N", "N", "N", "Al", "Al", "Al", "Al", "Al", "Al", "Al", "Al", "N", "N", "N", "N", "N", "N", "N", "N", "Al", "Al", "Al", "Al", "Al", "Al", "Al", "Al", "N", "N", "N", "N", "N", "N", "N", "N", "Al", "Al", "Al", "Al", "Al", "Al", "Al", "Al", "N", "N", "N", "N", "N", "N", "N", "N", "Al", "Al", "Al", "Al", "Al", "Al", "Al", "Al", "N", "N", "N", "N", "N", "N", "N", "N", "Al", "Al", "Al", "Al", "Al", "Al", "Al", "Al", "N", "N", "N", "N", "N", "N", "N", "N", "Al", "Al", "Al", "Al", "Al", "Al", "Al", "Al", "N", "N", "N", "N", "N", "N", "N", "N", "Al", "Al", "Al", "Al", "Al", "Al", "Al", "Al", "N", "N", "N", "N", "N", "N", "N", "Se", "Cu", "Cu", "Cu", "Cu", "Se", "Se", "Se", "Se", "Se", "Cu", "Cu", "Cu", "Se", "Se", "Se", "Se", "Se", "Se", "Cu", "Cu", "Cu", "Se", "Se", "Se", "Se", "Se", "Se", "Cu", "Cu", "Cu", "Se", "Se", "Se", "Se", "Se", "Se", "Cu", "Cu", "Cu"], "cartesian_positions_angstrom": [[1.872, 4.01, -16.028], [1.752, 7.712, -16.09], [1.775, 0.557, -15.946], [5.09, 2.447, -15.465], [5.188, 5.917, -15.497], [5.094, 9.419, -15.384], [2.897, 5.952, -15.068], [2.826, 9.436, -14.851], [2.947, 2.526, -14.423], [1.773, 7.252, -12.795], [1.317, 3.414, -12.74], [3.011, 5.265, -12.637], [6.082, 0.291, -12.629], [2.222, 9.523, -12.512], [3.993, 1.684, -12.407], [5.664, 6.892, -12.272], [3.128, 10.753, -10.359], [1.53, 2.719, -10.333], [1.59, 8.102, -10.304], [6.146, 5.484, -10.275], [0.011, 0.016, -10.251], [4.752, 8.012, -10.233], [4.597, 2.655, -10.223], [3.071, 5.396, -10.148], [6.158, 3.624, -9.763], [1.584, 0.921, -9.723], [3.189, 8.948, -9.686], [0.052, 8.987, -9.662], [1.525, 6.302, -9.65], [3.068, 3.592, -9.664], [4.667, 0.87, -9.62], [4.596, 6.259, -9.544], [6.194, 3.598, -7.802], [1.568, 0.9, -7.797], [3.137, 8.965, -7.775], [0.025, 8.974, -7.757], [1.539, 6.288, -7.742], [3.085, 3.585, -7.752], [4.662, 0.882, -7.744], [4.64, 6.274, -7.686], [1.529, 2.69, -7.198], [4.651, 2.694, -7.192], [1.576, 8.077, -7.171], [0.02, 0.006, -7.175], [6.208, 5.372, -7.164], [3.103, 10.755, -7.174], [4.683, 8.079, -7.153], [3.079, 5.37, -7.148], [0.0, 5.374, -5.263], [1.562, 8.074, -5.267], [0.009, 0.003, -5.273], [1.543, 2.687, -5.282], [3.095, 5.375, -5.255], [4.666, 8.078, -5.258], [3.104, 10.759, -5.272], [4.658, 2.691, -5.278], [4.656, 6.276, -4.687], [6.221, 8.971, -4.681], [4.661, 0.898, -4.692], [6.208, 3.584, -4.684], [1.548, 6.28, -4.68], [3.111, 8.969, -4.678], [1.556, 0.901, -4.684], [3.1, 3.58, -4.688], [4.659, 6.276, -2.781], [6.212, 8.966, -2.781], [4.659, 0.897, -2.781], [6.212, 3.586, -2.781], [1.553, 6.276, -2.781], [3.106, 8.966, -2.781], [1.553, 0.897, -2.781], [3.106, 3.586, -2.781], [0.0, 5.38, -2.193], [1.553, 8.069, -2.193], [0.0, 0.0, -2.193], [1.553, 2.69, -2.193], [3.106, 5.38, -2.193], [4.659, 8.069, -2.193], [3.106, 10.759, -2.193], [4.659, 2.69, -2.193], [0.0, 5.38, -0.294], [1.553, 8.069, -0.294], [0.0, 0.0, -0.294], [1.553, 2.69, -0.294], [3.106, 5.38, -0.294], [4.659, 8.069, -0.294], [3.106, 10.759, -0.294], [4.659, 2.69, -0.294], [4.659, 6.276, 0.294], [6.212, 8.966, 0.294], [4.659, 0.897, 0.294], [6.212, 3.586, 0.294], [1.553, 6.276, 0.294], [3.106, 8.966, 0.294], [1.553, 0.897, 0.294], [3.106, 3.586, 0.294], [4.659, 6.276, 2.193], [6.212, 8.966, 2.193], [4.659, 0.897, 2.193], [6.212, 3.586, 2.193], [1.553, 6.276, 2.193], [3.106, 8.966, 2.193], [1.553, 0.897, 2.193], [3.106, 3.586, 2.193], [0.0, 5.38, 2.781], [1.553, 8.069, 2.781], [0.0, 0.0, 2.781], [1.553, 2.69, 2.781], [3.106, 5.38, 2.781], [4.659, 8.069, 2.781], [3.106, 10.759, 2.781], [4.659, 2.69, 2.781], [-0.001, 5.386, 4.675], [1.554, 8.073, 4.692], [0.002, -0.006, 4.688], [1.55, 2.687, 4.69], [3.104, 5.38, 4.688], [4.662, 8.077, 4.684], [3.103, 10.754, 4.686], [4.65, 2.688, 4.686], [4.661, 6.293, 5.248], [6.212, 8.964, 5.299], [4.657, 0.882, 5.258], [6.204, 3.594, 5.231], [1.548, 6.287, 5.256], [3.111, 8.965, 5.296], [1.552, 0.883, 5.275], [3.099, 3.588, 5.25], [4.661, 6.285, 7.14], [6.195, 3.588, 7.127], [4.666, 0.883, 7.157], [1.552, 6.281, 7.158], [3.086, 3.581, 7.169], [1.537, 0.898, 7.191], [3.116, 8.963, 7.209], [0.008, 8.976, 7.218], [3.116, 5.4, 7.67], [4.653, 2.67, 7.665], [1.515, 2.694, 7.684], [6.201, 5.388, 7.713], [1.57, 8.069, 7.795], [3.112, 10.754, 7.8], [6.2, 0.0, 7.798], [4.664, 8.06, 7.829], [3.082, 5.322, 9.561], [4.62, 2.754, 9.555], [1.504, 2.741, 9.615], [0.029, 5.313, 9.625], [1.484, 7.953, 9.696], [3.07, 0.172, 9.688], [4.802, 8.009, 9.732], [0.042, 0.014, 9.738], [3.071, 3.576, 10.01], [1.558, 6.186, 10.155], [6.148, 3.577, 10.147], [1.534, 0.987, 10.204], [4.665, 6.198, 10.199], [4.677, 0.972, 10.224], [0.053, 8.974, 10.254], [3.144, 8.983, 11.068], [1.895, 5.484, 11.986], [5.33, 3.622, 12.0], [1.996, 1.617, 12.047], [0.568, 8.968, 12.152], [4.455, 5.838, 12.126], [4.491, 1.363, 12.146], [1.324, 3.564, 13.29], [0.922, 7.068, 13.492], [0.938, 0.07, 13.514], [5.009, 0.013, 14.65], [4.999, 7.154, 14.638], [5.25, 3.595, 14.52], [2.86, 3.583, 15.182], [2.677, 7.196, 15.219], [2.687, 10.683, 15.236], [5.85, 1.808, 16.078], [5.851, 5.382, 16.09], [5.776, 8.957, 16.059], [2.083, 1.797, 16.827], [2.085, 5.343, 16.833], [2.056, 8.939, 16.913], [4.388, 1.84, 17.916], [4.407, 5.34, 17.944], [4.382, 8.952, 17.944], [1.347, 3.595, 18.526], [1.344, 7.136, 18.554], [1.33, 10.756, 18.516], [5.116, 3.604, 19.552], [5.11, 7.14, 19.504], [5.14, 10.775, 19.464], [2.676, 3.62, 20.492], [2.698, 7.149, 20.484], [2.711, 10.762, 20.436], [5.855, 1.796, 20.998], [5.812, 5.395, 21.138], [5.82, 8.936, 21.0], [1.992, 1.792, 21.972], [2.018, 5.369, 22.136], [2.009, 8.991, 21.94]]}}], "notes_on_the_results": {"notes": ["the search could add or remove atoms at the chemical potentials given, as if from a reservoir, and the interface energy includes what that gained; had the two crystals been their only source, with pure elements left over, the same cells would give 1.73 J/m², or less if those elements reacted in turn"]}, "run_times": ["structure search with the learned potential PET-MAD (199 atoms): 962 s on 16 vCPUs (AMD EPYC).", "r²SCAN relaxation in our DFT code (199 atoms): 801 s on 16 vCPUs (Intel Xeon).", "r²SCAN single point in our DFT code (199 atoms): 2,625 s on 16 vCPUs (Intel Xeon)."]}